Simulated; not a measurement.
{"material": "amorphous SiO₂/largely crystalline HfO₂ with an oxide layer of 75% Ac and 25% Sr", "family": "dipole layers between amorphous silica and largely crystalline hafnia", "design": {"dopant": "Ac", "codopant": "Sr", "share": 25}, "added_cations_1e14_per_cm2": {"Ac": 5.44, "Sr": 1.81}, "method": "Learned potentials made this structure. NEP89 quenched the two films, and PET-MAD relaxed them, and then, with every mass set to 25 u, melted the middle of the stack at 5000 K, held it at 3200 K for 4.5 ps, cooled it to 1400 K in 9 ps and then to 100 K, and relaxed it. r²SCAN at 500 eV (PAW, Γ point, dipole correction) then relaxed it for up to 12 steps, towards 0.12 eV/Å. Atoms tagged 0 stayed where the potentials put them, and those tagged 2 moved as one body. The undoped stacks' and crystalline oxides' values were calculated beforehand in the DFT code, with the same PAW files. A threshold shift is the vacuum step of a blank, which is the same stack with a layer of HfO₂, less this stack's.", "check_against_measurements": "This method missed its check: for six elements, differences between mean shifts were 0.32 V off, where 0.25 was allowed and predicting no change gives 0.44. That supports a large change's direction, and not its size. The other quantities are unchecked. No measured shift was compared for Ac. Measured with Sr alone, in other stacks: the most negative of five caps of unknown dose (Kirsch et al., Applied Physics Letters, 2008), whose shifts were 0.25 to 0.6 V in size (Sivasubramani et al., VLSI Symposium 2007).", "limits": "There is no silicon channel, gate metal or fixed charge, and the layer was put at the interface by hand. The potentials have no explicit long-range electrostatics. PET-MAD's energies favour large dipoles more than r²SCAN's do, so it probably exaggerates differences between layers. The slab's free faces can set its gap. The melt's height is fixed by an assumed volume for each oxide, which the added thickness mostly repeats.", "note": "This is one small glass. Its step scatters from glass to glass by 0.6 to 1.2 V, depending on the layer, so only the mean of many is a prediction. A state's shares are as the DFT code divides it among the atoms, and another division would give other shares.", "zero_of_the_shifts": "The blank only adds HfO₂ to HfO₂, which should shift nothing, yet its vacuum step lies 0.26 ± 0.05 V from that of the stack with no layer, for an unknown cause. So the zero of these shifts is unsure by about that much, and those from the blank were mostly more negative than the measured ones.", "threshold_shift_of_all_cells_V": {"mean": -0.721, "standard_error": 0.079, "cells": 128, "mean_from_the_stack_with_no_layer": -0.456}, "r2SCAN": {"vacuum_step_hafnia_less_silica_eV": -1.323, "slab_gap_eV": 3.378, "highest_filled_state_shares": {"O": 0.91, "Si": 0.0, "Hf": 0.01, "Ac": 0.07, "Sr": 0.01}, "lowest_empty_state_shares": {"O": 0.4, "Si": 0.0, "Hf": 0.6, "Ac": 0.0, "Sr": 0.0}, "threshold_shift_V": -0.285, "largest_force_left_eV_per_angstrom": 0.099, "dopants": {"Ac": {"effective_coordination_number": 5.54, "oxygen_bond_angstrom": 2.517, "share_of_its_oxygens_on_Si": 0.43, "share_of_its_oxygens_on_Hf": 0.48}, "Sr": {"effective_coordination_number": 5.75, "oxygen_bond_angstrom": 2.596, "share_of_its_oxygens_on_Si": 0.5, "share_of_its_oxygens_on_Hf": 0.25}}, "Si_O_Si_bridges": 43, "oxygens_on_one_Si": 9, "O_O_bonds": 0}, "structure_from_the_learned_potentials": {"cell_angstrom": [10.5, 10.5, 29.0], "elements": "O O O Si O Si O Si O O O Si Si O Si O Si O O Si O O O Si Si O O O Si Si O Si O Si O Si O Si O Si O O Si O Si O O O O Si O O O O O O O O O O Si O Si O Si O O O O O Si O Hf Hf O Hf O O O O O O Hf O Hf Hf O Hf O Hf O O O O O Hf Hf Hf O O Hf O Hf O O O O Hf Hf O O O Hf O O O Hf O O Hf O O O Hf O O O O O O Hf O Hf O O O Hf O O Hf O O Hf O O O Ac Ac Sr O O O Ac Sr Ac O Ac O O O O O Ac", "tags": "1110100110100011111010010000001110010101011001001011010100111100100011102221121221221211112211121112121211212121221211222122212121112122121212211111111111111111111", "positions_angstrom": [[2.58, 5.87, 9.779], [4.573, 2.076, 11.245], [4.89, 0.115, 9.644], [3.048, 6.274, 8.236], [6.86, 7.388, 9.799], [3.704, 4.766, 5.771], [3.866, 1.414, 7.281], [5.076, 0.482, 11.211], [2.297, 1.541, 12.104], [5.513, 8.206, 5.156], [7.202, 5.642, 11.853], [8.765, 9.824, 6.089], [5.03, 0.634, 8.098], [2.208, 0.648, 5.332], [2.258, 10.48, 11.502], [6.242, 0.248, 12.2], [5.624, 6.97, 8.777], [9.375, 8.17, 11.924], [8.375, 1.655, 9.663], [8.962, 6.721, 6.28], [1.367, 5.954, 12.32], [8.94, 5.704, 7.559], [10.147, 10.12, 5.244], [2.666, 5.831, 11.408], [7.987, 1.631, 8.075], [7.657, 6.452, 5.309], [0.04, 3.918, 8.717], [5.44, 9.821, 7.206], [5.764, 9.775, 5.599], [8.961, 4.293, 8.356], [3.806, 9.842, 11.914], [4.08, 8.255, 12.919], [0.515, 1.416, 8.688], [3.611, 1.467, 5.681], [2.461, 5.691, 5.168], [5.994, 6.963, 14.825], [8.666, 0.412, 7.278], [8.885, 1.854, 11.201], [1.766, 6.825, 7.414], [0.889, 10.358, 8.861], [6.324, 6.992, 7.353], [8.117, 4.696, 9.681], [3.1, 2.78, 11.275], [6.371, 1.542, 8.148], [6.106, 6.777, 5.748], [9.206, 0.353, 11.819], [8.414, 3.063, 7.426], [5.112, 5.533, 5.345], [2.205, 10.409, 9.883], [1.471, 6.856, 5.806], [3.087, 8.503, 14.131], [10.306, 9.551, 9.764], [4.819, 0.511, 5.004], [3.333, 4.296, 11.857], [8.879, 8.308, 6.685], [5.559, 5.466, 9.522], [3.632, 4.993, 7.391], [3.628, 3.132, 5.358], [1.027, 9.703, 12.128], [10.358, 2.603, 11.012], [10.02, 9.491, 11.395], [4.802, 5.834, 14.879], [1.202, 9.896, 5.751], [1.726, 8.403, 5.271], [7.019, 5.774, 10.293], [1.096, 9.805, 7.355], [4.09, 7.516, 8.434], [7.354, 10.024, 5.272], [7.984, 2.585, 12.286], [2.241, 2.96, 9.925], [0.66, 2.739, 9.599], [10.402, 6.494, 5.538], [4.11, 9.408, 23.562], [9.366, 9.403, 23.574], [5.256, 0.655, 23.996], [4.539, 9.217, 20.151], [0.957, 4.29, 20.431], [0.33, 2.403, 22.177], [5.064, 0.632, 20.466], [5.582, 5.907, 22.177], [5.252, 4.158, 23.991], [6.006, 5.922, 18.281], [4.106, 5.904, 23.561], [8.112, 2.403, 21.991], [9.66, 8.648, 16.425], [1.448, 0.655, 22.459], [5.401, 2.201, 18.387], [1.866, 7.776, 18.699], [3.579, 7.363, 19.707], [10.011, 5.918, 20.108], [0.333, 9.405, 22.179], [8.108, 5.906, 21.99], [2.056, 0.683, 16.524], [8.945, 4.348, 19.475], [2.851, 9.728, 18.957], [1.442, 7.654, 22.456], [6.764, 0.709, 18.136], [4.517, 2.55, 20.13], [0.798, 5.936, 18.426], [2.816, 0.66, 23.935], [1.473, 0.688, 18.424], [0.01, 7.649, 23.989], [5.008, 5.837, 19.98], [5.252, 7.655, 23.993], [5.919, 4.077, 20.482], [5.57, 9.362, 18.412], [8.07, 0.655, 23.953], [6.998, 7.684, 18.144], [4.107, 2.404, 23.564], [8.505, 7.09, 17.008], [2.855, 5.901, 21.972], [6.994, 3.22, 15.142], [1.444, 4.153, 22.457], [2.861, 9.416, 21.974], [7.922, 0.637, 20.029], [5.588, 9.408, 22.182], [9.214, 2.363, 19.56], [2.633, 7.668, 16.875], [2.813, 4.156, 23.93], [9.364, 2.4, 23.574], [0.327, 5.902, 22.174], [0.778, 7.665, 20.434], [8.067, 7.656, 23.947], [6.698, 4.156, 22.473], [0.009, 4.152, 23.992], [6.105, 0.522, 16.254], [2.86, 2.403, 21.973], [0.339, 9.196, 18.104], [2.813, 7.657, 23.925], [8.199, 9.524, 18.085], [9.206, 9.504, 19.886], [6.072, 7.706, 20.351], [9.362, 5.901, 23.573], [8.191, 2.132, 17.907], [8.066, 4.154, 23.947], [8.116, 9.413, 21.991], [1.808, 3.988, 18.613], [0.014, 0.652, 23.994], [0.173, 4.456, 14.82], [6.702, 0.656, 22.476], [2.699, 2.082, 19.199], [5.586, 2.405, 22.183], [6.697, 7.656, 22.474], [2.435, 4.123, 16.677], [3.865, 2.801, 14.637], [9.158, 10.185, 15.377], [7.511, 0.948, 14.273], [5.04, 3.73, 16.454], [5.908, 4.016, 13.049], [0.02, 7.478, 15.084], [3.73, 7.029, 11.901], [0.346, 2.534, 18.198], [4.048, 9.563, 16.283], [8.77, 4.569, 16.491], [1.64, 2.471, 14.922], [0.059, 0.608, 20.0], [2.048, 6.21, 15.069], [5.568, 8.062, 13.555], [5.985, 7.887, 16.185], [7.405, 6.238, 14.562], [8.705, 7.502, 19.681], [3.674, 4.444, 19.299], [9.368, 6.163, 13.105]]}, "structure_after_r2SCAN": {"cell_angstrom": [10.5, 10.5, 29.0], "elements": "O O O Si O Si O Si O O O Si Si O Si O Si O O Si O O O Si Si O O O Si Si O Si O Si O Si O Si O Si O O Si O Si O O O O Si O O O O O O O O O O Si O Si O Si O O O O O Si O Hf Hf O Hf O O O O O O Hf O Hf Hf O Hf O Hf O O O O O Hf Hf Hf O O Hf O Hf O O O O Hf Hf O O O Hf O O O Hf O O Hf O O O Hf O O O O O O Hf O Hf O O O Hf O O Hf O O Hf O O O Ac Ac Sr O O O Ac Sr Ac O Ac O O O O O Ac", "tags": "1110100110100011111010010000001110010101011001001011010100111100100011102221121221221211112211121112121211212121221211222122212121112122121212211111111111111111111", "positions_angstrom": [[2.52, 5.784, 9.691], [4.533, 1.961, 11.22], [4.833, 0.048, 9.588], [3.048, 6.274, 8.236], [6.782, 7.332, 9.824], [3.704, 4.766, 5.771], [3.866, 1.414, 7.281], [5.025, 0.371, 11.155], [2.226, 1.43, 12.006], [5.513, 8.206, 5.156], [6.979, 5.505, 11.791], [8.765, 9.824, 6.089], [5.03, 0.634, 8.098], [2.208, 0.648, 5.332], [2.209, 10.371, 11.43], [6.241, 0.093, 12.057], [5.602, 6.939, 8.758], [9.292, 8.082, 11.801], [8.382, 1.627, 9.645], [8.962, 6.721, 6.28], [1.349, 5.848, 12.189], [8.94, 5.704, 7.559], [10.147, 10.12, 5.244], [2.653, 5.722, 11.301], [7.987, 1.631, 8.075], [7.657, 6.452, 5.309], [0.04, 3.918, 8.717], [5.44, 9.821, 7.206], [5.764, 9.775, 5.599], [8.961, 4.293, 8.356], [3.76, 9.749, 11.827], [4.012, 8.106, 12.753], [0.471, 1.398, 8.649], [3.611, 1.467, 5.681], [2.461, 5.691, 5.168], [5.887, 6.782, 14.605], [8.666, 0.412, 7.278], [8.892, 1.808, 11.177], [1.766, 6.825, 7.414], [0.836, 10.34, 8.844], [6.324, 6.992, 7.353], [8.116, 4.698, 9.677], [3.07, 2.678, 11.238], [6.371, 1.542, 8.148], [6.106, 6.777, 5.748], [9.23, 0.314, 11.796], [8.414, 3.063, 7.426], [5.112, 5.533, 5.345], [2.17, 10.334, 9.816], [1.471, 6.856, 5.806], [2.94, 8.289, 13.894], [10.237, 9.531, 9.706], [4.819, 0.511, 5.004], [3.33, 4.214, 11.73], [8.879, 8.308, 6.685], [5.53, 5.387, 9.379], [3.632, 4.993, 7.391], [3.628, 3.132, 5.358], [0.991, 9.572, 12.044], [10.358, 2.572, 10.983], [9.966, 9.407, 11.339], [4.691, 5.664, 14.588], [1.202, 9.896, 5.751], [1.726, 8.403, 5.271], [6.922, 5.695, 10.244], [1.096, 9.805, 7.355], [4.09, 7.516, 8.434], [7.354, 10.024, 5.272], [7.973, 2.554, 12.224], [2.24, 2.872, 9.868], [0.654, 2.708, 9.565], [10.402, 6.494, 5.538], [3.741, 9.124, 23.228], [8.998, 9.119, 23.24], [4.888, 0.371, 23.662], [4.251, 8.952, 19.81], [0.622, 3.984, 20.101], [-0.038, 2.119, 21.843], [4.725, 0.354, 20.236], [5.213, 5.623, 21.843], [4.884, 3.874, 23.657], [5.722, 5.645, 17.955], [3.737, 5.62, 23.227], [7.744, 2.119, 21.657], [9.426, 8.348, 16.175], [1.079, 0.371, 22.125], [5.182, 1.879, 18.112], [1.626, 7.507, 18.386], [3.297, 7.085, 19.446], [9.736, 5.651, 19.738], [-0.036, 9.121, 21.845], [7.739, 5.623, 21.656], [1.849, 0.428, 16.228], [8.659, 4.084, 19.091], [2.591, 9.458, 18.648], [1.074, 7.37, 22.121], [6.578, 0.434, 17.771], [4.235, 2.254, 19.786], [0.547, 5.665, 18.109], [2.448, 0.376, 23.6], [1.211, 0.408, 18.084], [-0.359, 7.365, 23.655], [4.721, 5.558, 19.635], [4.883, 7.371, 23.658], [5.627, 3.8, 20.156], [5.338, 9.149, 18.143], [7.702, 0.371, 23.618], [6.743, 7.414, 17.879], [3.738, 2.12, 23.23], [8.301, 6.786, 16.854], [2.487, 5.618, 21.638], [6.761, 3.075, 15.008], [1.075, 3.869, 22.123], [2.493, 9.132, 21.64], [7.682, 0.394, 19.702], [5.219, 9.124, 21.848], [8.976, 2.101, 19.196], [2.501, 7.375, 16.638], [2.444, 3.872, 23.596], [8.996, 2.117, 23.24], [-0.041, 5.618, 21.84], [0.506, 7.38, 20.114], [7.698, 7.372, 23.613], [6.329, 3.872, 22.139], [-0.359, 3.868, 23.657], [5.887, 0.267, 15.931], [2.491, 2.119, 21.639], [0.104, 8.926, 17.813], [2.445, 7.373, 23.59], [7.955, 9.237, 17.802], [8.949, 9.247, 19.604], [5.792, 7.415, 20.026], [8.993, 5.617, 23.239], [8.007, 1.826, 17.53], [7.698, 3.87, 23.613], [7.748, 9.129, 21.657], [1.531, 3.702, 18.291], [-0.355, 0.368, 23.66], [-0.084, 4.223, 14.504], [6.333, 0.372, 22.142], [2.437, 1.811, 18.86], [5.218, 2.121, 21.849], [6.328, 7.372, 22.14], [2.162, 3.867, 16.395], [3.612, 2.734, 14.281], [8.985, 9.912, 15.164], [7.429, 0.825, 14.111], [4.762, 3.542, 16.227], [5.753, 3.849, 12.936], [-0.159, 7.21, 14.881], [3.733, 6.928, 11.678], [0.097, 2.241, 17.854], [3.83, 9.35, 16.017], [8.522, 4.386, 16.19], [1.38, 2.261, 14.631], [-0.174, 0.34, 19.719], [1.894, 5.951, 14.801], [5.483, 7.96, 13.41], [5.824, 7.663, 15.989], [7.317, 6.098, 14.388], [8.442, 7.263, 19.46], [3.4, 4.166, 18.957], [9.264, 5.939, 12.868]]}, "run_times": ["melt and quench of 2 cells with the learned potential PET-MAD, 64 runs (163 atoms): 2,123 to 6,211 s each on 4 vCPUs (AMD EPYC, Intel Xeon).", "r²SCAN relaxation, 128 runs (163 atoms): 343 to 2,501 s each on 16 vCPUs (AMD EPYC, Intel Xeon).", "HSE06 single point, 4 runs (163 atoms): 776 to 2,224 s each on 16 vCPUs (AMD EPYC, Intel Xeon)."]}